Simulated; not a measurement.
{"formula": "Sr2CuInO3S", "space_group": "P4/nmm", "property": "point defect", "of": {"defect": "S vacancy"}, "method": {"name": "r²SCAN supercell at one k-point, searched from several starting structures in PBEsol, corrected for its size, and set against HSE06's band edges", "program": "VASP 6.6.1, with our DFT code for the band edges and the permittivity, and pydefect 0.10.1 for the correction", "known_error": "Seven anion vacancies' levels were 0.6 eV from measured ones on average; formation energies were 0.5 eV off for Schottky and Frenkel pairs, nearly all in halides, and a like calculation of neutral oxygen vacancies was 0.8 eV off."}, "notes": ["The remaining notes are on the crystal's structure and ground state.", "r²SCAN puts Cu's and Ag's filled d levels too high, so such a compound's gap is typically 0.8 to 1.5 eV too narrow, and can close."], "caution": "Some of these results are doubtful; see the notes after them.", "values": {"stable_charges": null, "transition_levels": null, "formation_energy_with_fermi_level_at_valence_band_top_eV": null, "formation_energy_with_fermi_level_in_mid_gap_eV": null}, "structure": {"origin_choice": 2, "cell": {"a": 4.09, "c": 15.518}, "sites": [["Sr", "2c", 0.25, 0.25, 0.1767], ["Sr", "2c", 0.25, 0.25, 0.4132], ["Cu", "2a", 0.75, 0.25, 0], ["In", "2c", 0.25, 0.25, 0.6998], ["O", "2c", 0.25, 0.25, 0.5651], ["O", "4f", 0.75, 0.25, 0.276], ["S", "2c", 0.25, 0.25, 0.9158]], "relaxed_in": "r²SCAN", "starting_structure": "a calculated one from the Materials Cloud three-dimensional crystals database, as copied in the data set Massive Atomic Diversity"}, "ground_state": {"method": "r²SCAN", "program": "our DFT code", "energy_above_hull_meV_per_atom": 68, "magnetic_order": "none"}, "notes_on_the_results": {"notes": ["By its imaginary polar vibration the perfect crystal would distort at 0 K, and these numbers are for the undistorted form.", "Charges from +2 to 0 were calculated, in a supercell of 128 atoms whose images lie 11.6 Å apart. There, at one mean-value k-point, away from Γ, VASP relaxed three defect structures with PBEsol, and then, with r²SCAN, the best at each charge that the defect held. A relaxation stops, often at its first step in the second functional, once it is predicted to gain under 4 meV more in the first or 8 meV in the second, and that gain is counted. One that runs out of steps may have up to 50 meV left. The size correction (after Kumagai and Oba) uses a static permittivity taken as 19 to over 200 by axis. In our DFT code's perturbation theory with r²SCAN a polar vibration is imaginary, at 33i cm⁻¹, so the crystal has no static permittivity of its own, and that vibration is taken as real and very soft.", "The band edges are HSE06's, by our DFT code, 2.0 eV apart. Aligned by the mean electrostatic potential, HSE06's valence-band top lies 0.70 eV below r²SCAN's, and its conduction-band bottom 0.10 eV above r²SCAN's, whose gap is 1.21 eV with the supercell's settings. Unless it is said below, a deep level stays put while those edges move, so its depth changes by that edge's shift.", "The defect's levels aren't settled, since at a charge of +2 and 0 the whole cell rearranged. Started from the same rearrangement, the perfect supercell falls by 1.27 eV in PBEsol, so at the search's rough settings the crystal itself isn't stable.", "These further numbers aren't settled. States at a charge of +2 and 0 aren't counted, since the whole cell rearranged. If they are counted, then by r²SCAN's own states, at +2 and 0, (+2/0) lies 0.98 eV below the conduction-band bottom. A rearranged cell's energy may include the 1.27 eV that the perfect supercell gains too. The formation energy in mid-gap is then 1.40 eV, under the conditions of growth that favour the defect most."]}, "run_times": {"this_property": ["Our DFT code, r²SCAN single point (16 atoms, 32 k-points): 9 s on 4 vCPUs (Intel Xeon).", "Our DFT code, HSE06 single point (16 atoms, 98 k-points): 85 s on 16 vCPUs (Intel Xeon).", "Our DFT code, r²SCAN single point with band energies (16 atoms, 98 k-points, bands at 4 k-points): 14 s on 4 vCPUs (Intel Xeon).", "Our DFT code, r²SCAN DFPT Γ-point phonons, permittivity and Born charges with their ground state (16 atoms, 98 k-points, further k-points of its own for the field's response): 1.8 min on 16 vCPUs (AMD EPYC).", "Our DFT code, r²SCAN DFPT Γ-point phonons with their ground state (16 atoms, 324 k-points): 2.3 min on 16 vCPUs (AMD EPYC).", "pydefect, finite-size charge corrections, 2 runs: 4 s each on 4 vCPUs (AMD EPYC).", "Its runs, timed or not, include those on the perfect crystal, and any on an element, but not those behind its hull of competing phases."]}}